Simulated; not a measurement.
{"formula": "BaAl4O7", "space_group": "Pnma", "property": "point defect", "of": {"defect": "O vacancy", "site": ["O", "8d", 0.1097, 0.6134, 0.6454]}, "method": {"name": "DD-RSH-CAM supercell at one k-point, with the atoms held where r²SCAN left them after a search in PBEsol, and corrected for its size", "program": "VASP 6.6.1, with our DFT code for the band gap and the permittivities, and pydefect 0.10.1 for the correction", "known_error": "Seven anion vacancies' levels were 0.2 eV from measured ones on average."}, "notes": ["Only the nearest neighbours are listed, so longer bonds may be left out.", "In our tests on nine oxides of Zn, Cd or main-group metals, DD-RSH-CAM's gap was always wider than the measured one, by 0.7 eV on average. So this gap may be too wide, and levels may lie nearer one edge or both than is given.", "The remaining notes are on the crystal's structure and ground state.", "The gap in r²SCAN is typically 20 to 30% too narrow, by our tests."], "caution": "Some of these results are doubtful; see the notes after them.", "structure": {"cell": {"a": 10.264, "b": 12.891, "c": 4.898}, "sites": [["Ba", "4c", 0.1664, 0.25, 0.2266], ["Al", "8d", 0.0922, 0.6319, 0.2937], ["Al", "8d", 0.1569, 0.0016, 0.7997], ["O", "4c", 0.3384, 0.25, 0.7082], ["O", "8d", 0.0693, 0.1162, 0.8024], ["O", "8d", 0.1097, 0.6134, 0.6454], ["O", "8d", 0.1899, 0.5312, 0.1453]], "relaxed_in": "r²SCAN", "starting_structure": "a calculated one from the Materials Project"}, "values": {"host_band_gap_eV": 8.36, "stable_charges": [2, 0], "further_charges_may_be_stable": true, "transition_levels": [{"charges": "+2/0", "above_valence_band_eV": 5.65, "below_conduction_band_eV": 2.71}]}, "ground_state": {"method": "r²SCAN", "program": "our DFT code", "energy_above_hull_meV_per_atom": 40, "magnetic_order": "none"}, "notes_on_the_results": {"notes": ["Charges from +2 to 0 were calculated, in a supercell of 96 atoms whose images lie 9.8 Å apart. There, at one mean-value k-point, away from Γ, VASP relaxed ten defect structures with PBEsol, and then, with r²SCAN, the best at each charge that the defect held. A relaxation stops, often at its first step in the second functional, once it is predicted to gain under 4 meV more in the first or 8 meV in the second, and that gain is counted. One that runs out of steps may have up to 50 meV left. The size correction (after Kumagai and Oba) uses a static permittivity of 8.6 to 16.8 by axis. Of three sites it is on the one that is lowest at a charge of +2, by 0.18 and 1.99 eV in PBEsol. Its other charges were started only there, and on another site its levels may differ. Of the four sites that O has, only three were calculated.", "VASP then ran DD-RSH-CAM on three of the defect's structures and on the perfect cell, with the atoms held. Those are the states that were stable in r²SCAN or might become so, and the hybrid hasn't tested any other charge. The valence-band top is the perfect cell's highest level, moved by r²SCAN's step from its k-point to the true top, and the gap of 8.4 eV is DD-RSH-CAM's by our DFT code. DD-RSH-CAM's share of exact exchange falls from 100% at short range to 36% at long range, which is the inverse of the crystal's electronic permittivity, and is half way between at 0.4 Å.", "As the Fermi level rises through the gap, the defect's charge goes from +2 to 0. (+2/0) lies 5.65 eV above the valence-band top and 2.71 eV below the conduction-band bottom. It takes more than one electron at once (negative U), and there the charge +1 lies 0.72 eV higher. No negative state was found to be stable in the gap.", "Counting from the valence-band top, the study from r²SCAN's energies, in HSE06's gap of 6.0 eV, has (+2/0) at 3.91 eV. That puts (+2/0) 2.12 eV below HSE06's conduction-band bottom.", "At a charge of +2, one Al atom nearby moves 1.1 Å away from the site, and then has 4 O at 1.70 to 1.88 Å, while one other Al atom moves 0.9 Å away from the site. At a charge of 0, its 2 nearest Al (at first 1.74 Å away) move about 0.15 Å inwards.", "No run was made at a negative charge, since the search stops where PBEsol shows no level of the defect's own for more electrons, so such a state isn't ruled out.", "The remaining notes are on the crystal's structure and ground state.", "The crystal's relaxation began in space group Pmc2_1 with 48 atoms in the primitive cell, and ended within 0.03 Å of the higher symmetry of space group Pnma.", "Another structure of this formula, one built by analogy with a form of SrAl₄O₇, in space group C2/c, lies 24 meV per atom below the crystal."]}, "run_times": {"this_property": ["Our DFT code, r²SCAN DFPT permittivity and Born charges with their ground state (48 atoms, 16 k-points, further k-points of its own for the field's response): 36 s on 16 vCPUs (AMD EPYC).", "Our DFT code, RPA@r²SCAN dielectric matrix at one q-point with its ground state (48 atoms, 2 k-points, 2,704 empty bands, 100 eV screening cutoff): 3.2 min on 16 vCPUs (AMD EPYC).", "Our DFT code, DD-RSH-CAM single point (48 atoms, 8 k-points): 2.0 min on 32 vCPUs (AMD EPYC).", "Our DFT code, DD-RSH-CAM's screened stand-in single point with band energies (48 atoms, 8 k-points, bands at 1 k-point): 2.4 min on 32 vCPUs (AMD EPYC).", "Our DFT code, r²SCAN single point (48 atoms, 16 k-points): 42 s on 4 vCPUs (Intel Xeon).", "Our DFT code, r²SCAN single point (48 atoms, 72 k-points): 41 s on 16 vCPUs (Intel Xeon).", "Our DFT code, HSE06 single point with band energies (48 atoms, 8 k-points, bands at 1 k-point): 91 s on 32 vCPUs (AMD EPYC).", "Our DFT code, r²SCAN single point with band energies (48 atoms, 32 k-points, bands at 4 k-points): 15 s on 16 vCPUs (AMD EPYC).", "Our DFT code, r²SCAN DFPT Γ-point phonons, permittivity and Born charges with their ground state (48 atoms, 16 k-points, further k-points of its own for the field's response): 4.8 min on 16 vCPUs (Intel Xeon).", "pydefect, finite-size charge corrections, 10 runs: 2 to 4 s each on 4 vCPUs, summing to 26 s.", "Its runs, timed or not, include those on the perfect crystal, and the semilocal search for the defect's structures."]}}